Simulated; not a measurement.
{"formula": "Al2O3", "crystal": "Al2O3", "space_group": "R-3c", "property": "how much a point defect lowers the lattice thermal conductivity", "of": {"defect": "Li between the atoms", "charge": 1, "unpaired_electrons": 0, "masses_amu": {"Li": 6.9}, "1e20_per_cm3_as_percent_of_the_atoms": 0.085}, "series": ["Defects between the atoms in Al2O3, at a charge of +1, as scatterers of heat", "Li between the atoms in Al2O3, at each charge, as a scatterer of heat", "Li between the atoms in different crystals, at a charge of +1, as a scatterer of heat"], "method": {"programs": "VASP 6.6.1 for the forces, phono3py 4.13 for three-phonon scattering and the Boltzmann equation, FourPhonon 1.3 for four-phonon scattering, and our own scripts for the sum over the three lowest branches, isotope scattering (by Tamura's formula), relaxations, force constants and T-matrix", "steps": ["The defect's spin and starting structure were taken from a separate search of ours in VASP, among several structures. By that search's energies in r²SCAN, set against HSE06's band edges, this is its stable charge for Fermi levels from 0 to 8.06 eV above the valence-band top, in a gap of 8.11 eV.", "It was relaxed in r²SCAN in supercells of 80 and 160 sites, and from r²SCAN's structure in HSE06 and in PBEsol in 80, each at that method's own lattice constants, in a uniform background charge. Its distances and stretching constants are given for the large supercell in r²SCAN, and for the small one in the other two.", "In each of those, force constants were calculated for the guest and its first neighbours, and for any far-moved or spin-bearing atoms and their neighbours, by moves of ±0.02 Å, with symmetry used for equivalent atoms. In r²SCAN's small supercell that was done for the nearest 15 atoms, out to about the second neighbours, and every method takes the outer ones' part from there. HSE06 and PBEsol take the change from the small supercell to the large one from r²SCAN. Further out, to about 8 Å, the change in the force constants comes from the defect's strain and the pure crystal's third-order constants.", "Each phonon's rate of scattering is the T-matrix's, which holds to all orders for one defect in an endless crystal (after Mingo and others, 2010). It's averaged over the defect's orientations, multiplied by the concentration, and added to the phonon's other rates. A rate that is given for a frequency is a weighted mean over the phonons within about 12% of it, each scaled to it as the fourth power (or within about 20% and as the square, for the pure crystal's). So near a sharp resonance it can be far from the rate at that very frequency. Mass and bonds interfere, so their separate parts don't add up to the whole. A resonance here is a frequency at which one scattering channel's phase shift rises through an odd multiple of π/2, where that channel scatters as strongly as it can. It may be sharp or very broad, and is counted only if the shift goes on by at least 0.1π before it falls back. The shifts are found with the crystal's spectrum smoothed over about 0.2% of its highest frequency, so a resonance that needs a sharper feature of that spectrum, such as a flat band's edge, isn't counted. In 200 tests on coarser grids of frequencies and wavevectors, 96% gave the same result within 3%. In the others the lowest resonance moved by up to 60%, or was found on only one grid.", "The pure crystal was relaxed in each method, at 0 K and with no thermal expansion. HSE06's was relaxed in r²SCAN with the hybrid's change in the forces and stress added, as found in a supercell of 80 atoms.", "Its harmonic force constants come from moving each atom by ±0.02 Å, in r²SCAN in a supercell of 160 atoms. HSE06's and PBEsol's are those, plus the method's own difference from r²SCAN in 80 atoms. Each supercell has one k-point, away from Γ, and a cutoff of 420 eV. The dipoles' long-range part has VASP's Born charges in PBEsol, and the electronic permittivity in r²SCAN from our DFT code. It's multiplied by 1.01 in HSE06 and 0.92 in PBEsol, as fitted to their distant force constants.", "Its third- and fourth-order constants were fitted to the forces in small, randomly shaken supercells, in r²SCAN and in PBEsol. HSE06 has no fit of its own. It takes r²SCAN's, with the third order multiplied by 0.99, the ratio of the two methods' cubic forces in one shaken supercell.", "The conductivity is the lattice's alone, with three-phonon, four-phonon and natural isotope scattering, and is a mean over directions unless one is named. Relaxation times were summed over a mesh of 2,535 wavevectors, except in the three lowest branches, which our own script summed over 6,000 distinct ones that crowd towards Γ. There the three- and four-phonon rates are interpolated, with the three-phonon ones near Γ calculated on meshes two and four times as fine. For longer waves than were calculated, both are taken to fall as the square of the frequency. What the full solution of the Boltzmann equation adds to the relaxation times' result was taken from a mesh of 441 wavevectors, and the tunnelling between branches was added."], "known_error": "This method missed our pass mark against measurements at 300 K. For 11 impurities that give few free carriers, r²SCAN's added thermal resistivity is typically off by a factor of 1.6, either way, where the mark was 1.5. The worst three are off by 2.5 to 3, and the conductivity itself typically by 22%. Of 21 pairs of their samples that differ clearly, 15 are in the right order. A twelfth impurity gave no result. No oxide or interstitial is in that check. It's much worse for dopants that give free carriers. For five in Si, 3C-SiC and GaN, the measured added resistivity is typically four times r²SCAN's, and can be far more, probably because the carriers' own scattering is left out. So these values aren't those of a crystal with that many free carriers. The change in the force constants is cut off beyond the nearest atoms, in every method alike. Against r²SCAN's own forces for a frozen sound wave, on ten dopants, that put the bonds' part of the scattering off by about 10% in the middle of the acoustic band, and by a typical factor of 1.5 (2.7 at worst) at the lowest frequencies tested, either way. Against published calculations of 12 defects, r²SCAN's added resistivity is within 40% for nine. For three shallow dopants it's about two to four times smaller than theirs, which we haven't explained."}, "results": {"r²SCAN": {"mean_conductivity_at_300_K_without_free_carriers_W_per_m_K": {"pure": 38.8, "1e17 per cm³": 38.8, "1e18 per cm³": 38.8, "1e19 per cm³": 38.5, "1e20 per cm³": 35.8, "1e21 per cm³": 26.6}, "defects_per_cm3_that_lower_it_by": {"a tenth": 1.4e+20, "half": "over 1e21"}, "with_1e20_defects_per_cm3": {"fall_at_300_K_percent": 7.8, "added_thermal_resistivity_at_300_K_m_K_per_kW": 2.2, "conductivity_at_300_K_with_part_of_the_scattering_W_per_m_K": {"the change of the bonds alone, as if the guest had no mass": 36.0}, "other_conductivities_W_per_m_K": {"across c, at 300 K": {"pure": 38.9, "with_defects": 36.0}, "along c, at 300 K": {"pure": 38.7, "with_defects": 35.4}, "at 200 K": {"pure": 76.0, "with_defects": 67.2}, "at 400 K": {"pure": 26.5, "with_defects": 25.0}, "at 600 K": {"pure": 16.7, "with_defects": 16.2}, "with boundaries that limit free paths to 20 nm, at 300 K": {"pure": 13.3, "with_defects": 12.1}, "with boundaries that limit free paths to 100 nm, at 300 K": {"pure": 22.5, "with_defects": 20.3}, "with boundaries that limit free paths to 1000 nm, at 300 K": {"pure": 32.2, "with_defects": 29.3}}, "below_which_half_of_the_heat_is_carried_by_relaxation_times_at_300_K": {"frequency_THz": {"pure": 5.1}, "free_path_nm": {"pure": 53}}, "mean_scattering_rates_of_phonons_at_300_K_per_ns": {"2 THz": {"by_the_defects": 0.092, "by_their_bonds_alone": 0.089, "in_the_pure_crystal": 33}, "3 THz": {"by_the_defects": 0.46, "by_their_bonds_alone": 0.45, "in_the_pure_crystal": 75}, "4 THz": {"by_the_defects": 1.6, "by_their_bonds_alone": 1.5, "in_the_pure_crystal": 130}, "6 THz": {"by_the_defects": 14, "by_their_bonds_alone": 13, "in_the_pure_crystal": 260}, "8 THz": {"by_the_defects": 65, "by_their_bonds_alone": 58, "in_the_pure_crystal": 360}, "12 THz": {"by_the_defects": 100, "by_their_bonds_alone": 99, "in_the_pure_crystal": 350}}}, "lowest_resonance": {"frequency_THz": 11}, "the_guest's_neighbours": [{"to": "6 O", "distance_Å": 1.94, "stretching_constant_eV_per_Å2": 1.3}, {"to": "2 Al", "distance_Å": 2.14, "stretching_constant_eV_per_Å2": 6.8}], "principal_stiffnesses_against_moving_that_atom_alone_eV_per_Å2": {"Li": [5.9, 5.9, 17.6]}}, "HSE06": {"mean_conductivity_at_300_K_without_free_carriers_W_per_m_K": {"pure": 36.7, "1e17 per cm³": 36.7, "1e18 per cm³": 36.6, "1e19 per cm³": 36.3, "1e20 per cm³": 33.9, "1e21 per cm³": 25.3}, "defects_per_cm3_that_lower_it_by": {"a tenth": 1.4e+20, "half": "over 1e21"}, "with_1e20_defects_per_cm3": {"fall_at_300_K_percent": 7.5, "added_thermal_resistivity_at_300_K_m_K_per_kW": 2.2, "conductivity_at_300_K_with_part_of_the_scattering_W_per_m_K": {"the change of the bonds alone, as if the guest had no mass": 34.1}, "other_conductivities_W_per_m_K": {"across c, at 300 K": {"pure": 36.7, "with_defects": 34.1}, "along c, at 300 K": {"pure": 36.6, "with_defects": 33.6}, "at 200 K": {"pure": 71.3, "with_defects": 63.2}, "at 400 K": {"pure": 25.2, "with_defects": 23.8}, "at 600 K": {"pure": 15.9, "with_defects": 15.4}, "with boundaries that limit free paths to 20 nm, at 300 K": {"pure": 12.9, "with_defects": 11.8}, "with boundaries that limit free paths to 100 nm, at 300 K": {"pure": 21.5, "with_defects": 19.4}, "with boundaries that limit free paths to 1000 nm, at 300 K": {"pure": 30.5, "with_defects": 27.8}}, "below_which_half_of_the_heat_is_carried_by_relaxation_times_at_300_K": {"frequency_THz": {"pure": 5.1}, "free_path_nm": {"pure": 51}}, "mean_scattering_rates_of_phonons_at_300_K_per_ns": {"2 THz": {"by_the_defects": 0.1, "by_their_bonds_alone": 0.098, "in_the_pure_crystal": 35}, "3 THz": {"by_the_defects": 0.51, "by_their_bonds_alone": 0.5, "in_the_pure_crystal": 80}, "4 THz": {"by_the_defects": 1.7, "by_their_bonds_alone": 1.7, "in_the_pure_crystal": 140}, "6 THz": {"by_the_defects": 16, "by_their_bonds_alone": 15, "in_the_pure_crystal": 280}, "8 THz": {"by_the_defects": 70, "by_their_bonds_alone": 61, "in_the_pure_crystal": 380}, "12 THz": {"by_the_defects": 110, "by_their_bonds_alone": 100, "in_the_pure_crystal": 380}}}, "lowest_resonance": {"frequency_THz": 11}, "the_guest's_neighbours": [{"to": "6 O", "distance_Å": 1.94, "stretching_constant_eV_per_Å2": 1.2}, {"to": "2 Al", "distance_Å": 2.14, "stretching_constant_eV_per_Å2": 6.7}], "principal_stiffnesses_against_moving_that_atom_alone_eV_per_Å2": {"Li": [5.6, 5.6, 17.1]}}, "PBEsol": {"mean_conductivity_at_300_K_without_free_carriers_W_per_m_K": {"pure": 35.9, "1e17 per cm³": 35.9, "1e18 per cm³": 35.9, "1e19 per cm³": 35.6, "1e20 per cm³": 33.1, "1e21 per cm³": 24.5}, "defects_per_cm3_that_lower_it_by": {"a tenth": 1.4e+20, "half": "over 1e21"}, "with_1e20_defects_per_cm3": {"fall_at_300_K_percent": 7.8, "added_thermal_resistivity_at_300_K_m_K_per_kW": 2.4, "conductivity_at_300_K_with_part_of_the_scattering_W_per_m_K": {"the change of the bonds alone, as if the guest had no mass": 33.3}, "other_conductivities_W_per_m_K": {"across c, at 300 K": {"pure": 36.1, "with_defects": 33.4}, "along c, at 300 K": {"pure": 35.5, "with_defects": 32.5}, "at 200 K": {"pure": 69.5, "with_defects": 61.5}, "at 400 K": {"pure": 24.7, "with_defects": 23.3}, "at 600 K": {"pure": 15.6, "with_defects": 15.0}, "with boundaries that limit free paths to 20 nm, at 300 K": {"pure": 12.7, "with_defects": 11.6}, "with boundaries that limit free paths to 100 nm, at 300 K": {"pure": 21.2, "with_defects": 19.1}, "with boundaries that limit free paths to 1000 nm, at 300 K": {"pure": 29.9, "with_defects": 27.3}}, "below_which_half_of_the_heat_is_carried_by_relaxation_times_at_300_K": {"frequency_THz": {"pure": 5.0}, "free_path_nm": {"pure": 49}}, "mean_scattering_rates_of_phonons_at_300_K_per_ns": {"2 THz": {"by_the_defects": 0.11, "by_their_bonds_alone": 0.11, "in_the_pure_crystal": 36}, "3 THz": {"by_the_defects": 0.57, "by_their_bonds_alone": 0.56, "in_the_pure_crystal": 81}, "4 THz": {"by_the_defects": 1.9, "by_their_bonds_alone": 1.9, "in_the_pure_crystal": 140}, "6 THz": {"by_the_defects": 19, "by_their_bonds_alone": 18, "in_the_pure_crystal": 280}, "8 THz": {"by_the_defects": 75, "by_their_bonds_alone": 65, "in_the_pure_crystal": 360}, "12 THz": {"by_the_defects": 110, "by_their_bonds_alone": 110, "in_the_pure_crystal": 380}}}, "lowest_resonance": {"frequency_THz": 11}, "the_guest's_neighbours": [{"to": "6 O", "distance_Å": 1.94, "stretching_constant_eV_per_Å2": 1.2}, {"to": "2 Al", "distance_Å": 2.15, "stretching_constant_eV_per_Å2": 6.6}], "principal_stiffnesses_against_moving_that_atom_alone_eV_per_Å2": {"Li": [5.4, 5.4, 16.8]}}}, "agreement": "At 300 K, 1e20 of these defects per cm³ lower the mean conductivity by 7.8% in r²SCAN, 7.5% in HSE06 and 7.8% in PBEsol. So the methods agree closely on the added resistivity, whose largest value is 1.07 times the smallest. The lowest resonance is at 11 THz in r²SCAN, 11 THz in HSE06 and 11 THz in PBEsol.", "structure": {"host": {"cell_in_Å": {"r²SCAN": {"a": 4.754, "c": 12.98}, "HSE06": {"a": 4.751, "c": 12.973}, "PBEsol": {"a": 4.773, "c": 13.008}}, "sites_in_r²SCAN": [["Al", "12c", 0.0, 0.0, 0.1482], ["O", "18e", 0.3063, 0.0, 0.25]], "starting_structure": "a measured one from the Crystallography Open Database"}, "the_guest's_place_in_r²SCAN_as_fractions_of_the_cell": [0.667, 0.333, 0.333], "nearby_atoms_in_r²SCAN_in_Å_from_the_guest_with_x_along_a_and_y_in_the_plane_of_a_and_b": [["Li", 0.0, 0.0, 0.0], ["O", 0.88, 1.34, 1.09], ["O", -1.6, 0.09, 1.09], ["O", 0.72, -1.43, 1.09], ["O", -0.88, -1.34, -1.09], ["O", -0.72, 1.43, -1.09], ["O", 1.6, -0.09, -1.09], ["Al", 0.0, 0.0, 2.14], ["Al", 0.0, 0.0, -2.14], ["Al", 2.39, 1.38, -0.25], ["Al", -2.39, 1.38, -0.25], ["Al", 0.0, -2.76, -0.25], ["Al", -2.39, -1.38, 0.25], ["Al", 0.0, 2.76, 0.25], ["Al", 2.39, -1.38, 0.25]]}, "notes": {"on all the methods": ["These values are for this defect alone, spread at random, with no clusters or precipitates. The higher concentrations may be far more than the crystal can dissolve.", "A charged defect comes with free carriers or with other defects that balance its charge, and their own scattering is left out, as is any heat that carriers conduct. For a shallow dopant, the free carriers can scatter more than the dopant does.", "The charge's pull on the ions is included only within the supercell. In 16 tests in r²SCAN, carrying it on to 11 Å by Coulomb's law typically raised the added resistivity by about 10% (from −4 to +21%), so it's probably a little low here, unless other charges screen that pull. The rates at the lowest frequencies typically rose by half, and at most nearly threefold, while some others fell. In 56 more tests it moved the lowest resonance by over 10% in about a tenth, and at most by a factor of two.", "Spin–orbit coupling is left out.", "In r²SCAN, the added resistivity at 1e20 per cm³ changes by 0.3% without the finest mesh of wavevectors, by relaxation times, and by 0.54% if the second neighbours' own force constants come from the strain alone.", "One of the pure crystal's shear moduli can be found from its long waves in two ways, which elasticity requires to agree. As speeds of sound, they differ by 7% in r²SCAN, probably from errors in the supercell's most distant force constants. ", "The pure crystal's own force constants and scattering rates were calculated once beforehand, in 304 core-hours, which the runs below leave out.", "VASP prints its BRMIX warning once in a charged cell's first, rough run, since that starts from neutral atoms' density. That one is harmless."]}, "run_times": ["r²SCAN relaxation in VASP, 2 runs (81 to 161 atoms): 301 to 582 s each on 16 vCPUs (AMD EPYC).", "r²SCAN force constants in VASP, 3 runs (81 to 161 atoms): 1,186 to 1,817 s each on 16 vCPUs (AMD EPYC).", "the change in the force constants, and the supercell's stability, 4 runs: 1 to 2 s each on 4 vCPUs (AMD EPYC).", "the T-matrix, and the Boltzmann equation in phono3py, 3 runs: 163 to 205 s each on 16 vCPUs (AMD EPYC, Intel Xeon).", "the scattering's phase shifts, for any resonances, 3 runs: 71 to 100 s each on 16 vCPUs (AMD EPYC).", "HSE06 relaxation in VASP (81 atoms): 734 s on 16 vCPUs (AMD EPYC).", "HSE06 force constants in VASP (81 atoms): 3,597 s on 16 vCPUs (AMD EPYC).", "PBEsol relaxation in VASP (81 atoms): 49 s on 16 vCPUs (Intel Xeon).", "PBEsol force constants in VASP (81 atoms): 259 s on 16 vCPUs (Intel Xeon)."]}